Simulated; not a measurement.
{"formula": "YMnNi2", "space_group": "R-3m", "property": "magnetic ground state among collinear orders", "method": {"name": "r²SCAN", "program": "dft", "known_error": "On metals of V to Ni other than oxides and halides in our tests, it told rightly whether a magnet has a net moment or is an antiferromagnet in 82 of 96, made strong magnets' net moments 14% too large on average, and gave moments to 13 of 22 that have no magnetic order. Its competing phases and elements may have used any of our builds. Put on one zero, their energies agreed within 0.13 meV per atom in nine of ten, but about one magnetic run in fifty ended in another state."}, "notes": ["The moments are spins alone, and a site's is that within a sphere whose radius is about 0.4 of its atom's shortest bond.", "Plain r²SCAN's moments in the antiferromagnetic metals that we tested were about right where the measured ones are large, but 1 to 2 μB too high where those are about 2 μB or less. Plain r²SCAN also gives moments, small or large, to many metals that have no magnetic order."], "caution": "Some of these results are doubtful; see the notes after them.", "structure": {"cell": {"a": 4.111, "c": 13.73}, "sites": [["Y", "3a", 0, 0, 0], ["Mn", "3b", 0, 0, 0.5], ["Ni", "6c", 0, 0, 0.2007]], "relaxed_in": "r²SCAN", "starting_structure": "a calculated one from the Alexandria database"}, "values": {"magnetic_order": "antiferromagnetic", "kind_of_order_is_decided_in_this_method": true, "net_moment_μB_per_formula_unit": 0.0, "site_moments_μB": {"Mn": [3.51, -3.51], "Ni": [0.12, -0.12]}, "list_of_orders": [{"order": "the ground state's order (spins opposed in 2/3 of the Mn–Mn pairs at 4.12 Å, 1/3 at 5.12 Å and all at 6.57 Å)", "energy_meV_per_magnetic_atom": -106}, {"order": "spins opposed in 2/3 of the Mn–Mn pairs at 4.12 Å, 1/3 at 5.12 Å and 2/3 at 6.57 Å", "energy_meV_per_magnetic_atom": -83}, {"order": "spins opposed in 2/3 of the Mn–Mn pairs at 4.12 Å, 2/3 at 5.12 Å and none at 6.57 Å", "energy_meV_per_magnetic_atom": -70}, {"order": "spins opposed in 2/3 of the Mn–Mn pairs at 4.12 Å, 2/3 at 5.12 Å and 1/3 at 6.57 Å", "energy_meV_per_magnetic_atom": -51}, {"order": "parallel spins", "energy_meV_per_magnetic_atom": 0}]}, "ground_state": {"method": "r²SCAN", "program": "dft", "energy_above_hull_meV_per_atom": 42}, "notes_on_the_results": {"notes": ["By their coarse meshes of k-points, the list's energies can be several meV off.", "Spins are opposed in 2/3 of the Mn–Mn pairs at 4.11 Å and in 1/3 at 5.16 Å. The spins form alternating (101) layers, 3.4 Å apart.", "This is the lowest state found from six collinear starts. The list's distances and energies, per Mn, are from rougher runs with fewer k-points, on the structure relaxed from parallel spins. With the two compared states relaxed and with the full k-points, this state lies 115 meV per Mn below parallel spins. The list leaves out further states, from +36 up.", "In its magnetic order, a distortion strains the crystal by up to 0.8% and shifts atoms by up to 0.01 Å, which is averaged out in the structure that is given."]}}